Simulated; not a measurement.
{"formula": "BaZrN2", "space_group": "P4/nmm", "property": "point defect", "of": {"defect": "K on Ba's site"}, "method": {"name": "DD-RSH-CAM supercell at one k-point, with the atoms held where r²SCAN left them after a search in PBEsol, and corrected for its size", "program": "VASP 6.6.1, with our DFT code for the band gap and the permittivities, and pydefect 0.10.1 for the correction", "known_error": "Four deep acceptors' levels were 0.4 to 1.2 eV deeper than measured."}, "notes": ["Charges from +1 to −1 were calculated, in a supercell of 64 atoms whose images lie 11.8 Å apart. There, at one mean-value k-point, away from Γ, VASP relaxed eight defect structures with PBEsol, and then, with r²SCAN, the best at each charge that the defect held. A relaxation stops, often at its first step in the second functional, once it is predicted to gain under 4 meV more in the first or 8 meV in the second, and that gain is counted. One that runs out of steps may have up to 50 meV left. The size correction (after Kumagai and Oba) uses a static permittivity of 22 to 34 by axis.", "Only the nearest neighbours are listed, so longer bonds may be left out.", "The remaining notes are on the crystal's structure and ground state.", "The gap in r²SCAN is typically 20 to 30% too narrow, by our tests."], "caution": "Some of these results are doubtful; see the notes after them.", "values": {"host_band_gap_eV": 2.37, "stable_charges": [0, -1], "transition_levels": [{"charges": "0/-1", "above_valence_band_eV": 0.22, "below_conduction_band_eV": 2.15}]}, "structure": {"origin_choice": 2, "cell": {"a": 4.17, "c": 8.404}, "sites": [["Ba", "2c", 0.25, 0.25, 0.3481], ["Zr", "2c", 0.25, 0.25, 0.9124], ["N", "2a", 0.75, 0.25, 0], ["N", "2c", 0.25, 0.25, 0.6755]], "relaxed_in": "r²SCAN", "starting_structure": "a calculated one from the Materials Project"}, "ground_state": {"method": "r²SCAN", "program": "our DFT code", "energy_above_hull_meV_per_atom": 0, "magnetic_order": "none"}, "notes_on_the_results": {"notes": ["VASP then ran DD-RSH-CAM on two of the defect's structures and on the perfect cell, with the atoms held. Those are the states that were stable in r²SCAN or might become so, and the hybrid hasn't tested any other charge. The valence-band top is the perfect cell's highest level, moved by r²SCAN's step from its k-point to the true top, and the gap of 2.4 eV is DD-RSH-CAM's by our DFT code. DD-RSH-CAM's share of exact exchange falls from 100% at short range to 15% at long range, which is the inverse of the crystal's electronic permittivity, and is half way between at 0.4 Å. Where a band edge is made of d levels whose shell isn't full, DD-RSH-CAM's gap can be far too wide: by 1 to 3 eV in the monoxides from MnO to NiO (Liu et al., 2020, J. Phys.: Condens. Matter 32, 015502). In our tests it is 0.7 eV too wide in TiO₂, whose shell is empty, and in LiCoO₂, whose cobalt has no moment, it is 6.5 eV where HSE06 gives 4.2.", "As the Fermi level rises through the gap, the defect's charge goes from 0 to −1. (0/−1) lies 0.22 eV above the valence-band top and 2.15 eV below the conduction-band bottom. No positive state was found to be stable in the gap.", "Counting from the valence-band top, the study from r²SCAN's energies, in HSE06's gap of 2.1 eV, has (0/−1) shallow, about 0.01 eV from the valence-band top by a hydrogen-like model.", "At a charge of −1, it has 5 N at 2.90 to 3.05 Å, where Ba had 5 N at 2.75 to 2.96 Å. At a charge of 0, with one unpaired electron and 53% of the atoms' spin on two N, it has 5 N at 2.88 to 3.08 Å, where Ba had 5 N at 2.75 to 2.96 Å.", "At a charge of 0, DD-RSH-CAM leaves a force of 1.4 eV/Å, net of any in the perfect cell, on an atom, so that state might gain up to some tenths of an eV by relaxing.", "The remaining notes are on the crystal's structure and ground state.", "Learned potentials relaxed some other structures of this formula and put them higher, and DFT didn't calculate them, so one may still be lower."]}, "run_times": {"this_property": ["Our DFT code, r²SCAN DFPT permittivity and Born charges with their ground state (8 atoms, 144 k-points, further k-points of its own for the field's response): 12 s on 16 vCPUs (AMD EPYC).", "Our DFT code, RPA@r²SCAN dielectric matrix at one q-point with its ground state (8 atoms, 4 k-points, 1,312 empty bands, 150 eV screening cutoff): 13 s on 16 vCPUs (AMD EPYC).", "Our DFT code, DD-RSH-CAM single point (8 atoms, 128 k-points): 30 s on 16 vCPUs (AMD EPYC).", "Our DFT code, DD-RSH-CAM's screened stand-in single point with band energies (8 atoms, 128 k-points, bands at 1 k-point): 50 s on 16 vCPUs (AMD EPYC).", "Our DFT code, r²SCAN single point (8 atoms, 64 k-points): 3 s on 4 vCPUs (Intel Xeon 6975P-C).", "Our DFT code, HSE06 single point with band energies (8 atoms, 128 k-points, bands at 1 k-point): 24 s on 16 vCPUs (AMD EPYC).", "Our DFT code, r²SCAN single point with band energies (8 atoms, 128 k-points, bands at 4 k-points): 4 s on 4 vCPUs (Intel Xeon 6975P-C).", "Our DFT code, r²SCAN DFPT Γ-point phonons, permittivity and Born charges with their ground state (8 atoms, 144 k-points, further k-points of its own for the field's response): 68 s on 4 vCPUs (Intel Xeon 6975P-C).", "pydefect, finite-size charge corrections, 10 runs: 2 to 3 s each on 4 vCPUs, summing to 21 s.", "Its runs, timed or not, include those on the perfect crystal, and the semilocal search for the defect's structures."]}}